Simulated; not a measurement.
{"material": "amorphous Ta₀.₉Sc₀.₁O₂.₄ on GaN", "family": "amorphous insulators on GaN and silicon carbide", "design": {"channel": "GaN", "host": "Ta", "guest": "Sc", "share": 0.1, "nitrogen": 0}, "what": "one cell of amorphous Ta₀.₉Sc₀.₁O₂.₄", "formula": "Sc3Ta27O72", "method": "Quenched from the melt with the learned potential PET-MAD, which also gave the vibrations, and relaxed with its cell in r²SCAN (our DFT code). The gap with vibrations is from one snapshot, so its difference from the gap at rest is noisy. A gap is at Γ. It passes over one filled level for every 20 anions, and up to as many empty ones that are spread over fewer than ten atoms. The optical permittivity is from r²SCAN in VASP.", "check_against_measurements": {"summary": "Barriers for holes were compared with 18 photoemission values from three groups, mostly of simple oxides on GaN. A change of insulator within one group's values was 0.63 eV off, against 1.03 eV for predicting no change, but among the metal oxides alone it was hardly better than predicting no change. Barriers for electrons failed the same check (1.6 eV off, no better than no change), and oxynitrides, the interface's own dipole and the other properties are unchecked.", "properties": {"barrier for holes": {"bar": "missed, with an error in a change of 0.63 eV, where 0.5 was allowed and predicting no change gives 1.03", "least_change_taken_as_resolved": "0.65 eV"}}, "failed": {"barrier for electrons": "an error in a change of 1.63 eV, against a bar of 0.50 and 1.60 for predicting no change"}}, "known_limit": "Against 12 measured cases on GaN and SiC, ten of this method's conduction edges were within about 0.8 eV, as often high as low. MgO's was about 3 eV too low, and that of an oxide of Al and Ti 1.5 eV too high. So a change in the barrier for electrons between insulators was no better than predicting none.", "caveats": ["By our own rule, a cell is partly crystallised if its cations' strongest Bragg peak is over half a perfect crystal's. Glassy ones have 0.15 to 0.4 of it, and some lie between.", "The hybrid's gaps of these glasses can miss those of real films by about 2 eV either way. Silica's is 9.9 eV against a measured 8.9 (Afanas'ev and Stesmans, 2000), and MgO's barriers on GaN are 2.3 eV for holes and 0.1 for electrons, against a measured 1.2 and 2.8 (Supardan and colleagues, 2019)."], "quench_ps": 13.8, "partly_crystallised": false, "density_g_cm3": 6.818, "optical_permittivity_zz": 4.109, "gap_ev": {"r2scan": 3.925, "hse06": 4.988, "dielectric_dependent_pbe0": 5.693, "dielectric_dependent_pbe0_with_vibrations": 5.425}, "cations": {"Sc": {"anions_around": 5.667, "median_bond_angstrom": 2.057}, "Ta": {"anions_around": 5.593, "median_bond_angstrom": 1.946}}, "largest_force_left_ev_angstrom": 0.054, "structure_from_learned_potential": {"lattice_angstrom": [[11.47, 0.0, 0.0], [0.0, 11.47, 0.0], [0.0, 0.0, 11.47]], "sites_fractional": [["O", 0.6788, 0.5075, 0.7825], ["O", 0.7286, 0.2938, 0.6729], ["O", 0.4674, 0.7121, 0.2395], ["O", 0.6837, 0.5539, 0.2193], ["Ta", 0.0608, 0.2214, 0.6915], ["O", 0.3983, 0.2964, 0.817], ["O", 0.1588, 0.606, 0.9363], ["O", 0.0871, 0.0441, 0.971], ["O", 0.2183, 0.7676, 0.1296], ["Ta", 0.1833, 0.9898, 0.8533], ["Sc", 0.0001, 0.5322, 0.2844], ["Ta", 0.2785, 0.713, 0.9843], ["O", 0.6661, 0.5097, 0.5448], ["O", 0.5417, 0.04, 0.9917], ["Ta", 0.4272, 0.2812, 0.1822], ["O", 0.5848, 0.7397, 0.6829], ["O", 0.9248, 0.4265, 0.1686], ["Ta", 0.9195, 0.0044, 0.9371], ["O", 0.1783, 0.1362, 0.434], ["O", 0.6108, 0.9733, 0.6878], ["O", 0.0611, 0.3002, 0.0333], ["O", 0.1283, 0.0661, 0.7197], ["O", 0.066, 0.6343, 0.6861], ["O", 0.2461, 0.4861, 0.7584], ["Ta", 0.5813, 0.819, 0.3309], ["O", 0.0029, 0.9041, 0.8213], ["Ta", 0.7131, 0.5281, 0.3819], ["Ta", 0.0883, 0.5276, 0.8075], ["O", 0.4815, 0.2582, 0.0244], ["O", 0.7321, 0.0703, 0.3487], ["O", 0.9528, 0.0205, 0.4231], ["O", 0.2328, 0.2502, 0.6625], ["O", 0.1732, 0.5615, 0.2401], ["O", 0.8835, 0.1534, 0.9858], ["Ta", 0.2921, 0.677, 0.2514], ["Ta", 0.4897, 0.9321, 0.5676], ["O", 0.8078, 0.7204, 0.7899], ["Sc", 0.9558, 0.791, 0.6938], ["Ta", 0.157, 0.2576, 0.1578], ["Ta", 0.8292, 0.7747, 0.1568], ["O", 0.0529, 0.3639, 0.774], ["O", 0.8687, 0.5411, 0.3996], ["Ta", 0.0233, 0.167, 0.3848], ["O", 0.541, 0.9402, 0.2174], ["O", 0.7991, 0.4111, 0.9594], ["Ta", 0.5441, 0.5842, 0.1315], ["Ta", 0.2513, 0.4315, 0.3572], ["Ta", 0.7738, 0.5712, 0.9025], ["Ta", 0.4685, 0.1638, 0.8956], ["O", 0.3571, 0.2898, 0.3471], ["O", 0.2208, 0.8333, 0.8757], ["O", 0.6306, 0.8329, 0.9126], ["O", 0.6531, 0.77, 0.1466], ["O", 0.6332, 0.9146, 0.4695], ["O", 0.7853, 0.9887, 0.828], ["O", 0.3922, 0.8524, 0.6736], ["O", 0.3633, 0.549, 0.346], ["O", 0.3713, 0.6077, 0.0825], ["O", 0.8188, 0.8648, 0.6052], ["O", 0.6397, 0.6786, 0.398], ["O", 0.7629, 0.2499, 0.1454], ["O", 0.3285, 0.0669, 0.871], ["Ta", 0.8031, 0.9551, 0.4543], ["Ta", 0.692, 0.8412, 0.7637], ["O", 0.0575, 0.1402, 0.2222], ["Ta", 0.5474, 0.8939, 0.057], ["O", 0.6047, 0.1675, 0.8072], ["O", 0.8218, 0.6735, 0.0284], ["O", 0.768, 0.0862, 0.5665], ["O", 0.465, 0.5177, 0.6851], ["O", 0.1152, 0.5415, 0.4448], ["O", 0.5002, 0.4325, 0.1695], ["O", 0.2743, 0.3825, 0.1793], ["O", 0.8775, 0.2459, 0.3531], ["O", 0.2844, 0.3963, 0.5184], ["O", 0.9117, 0.1592, 0.753], ["O", 0.2237, 0.7494, 0.3829], ["O", 0.9448, 0.6923, 0.2272], ["O", 0.5508, 0.203, 0.2531], ["O", 0.4076, 0.8353, 0.0217], ["Ta", 0.3437, 0.3792, 0.6845], ["Ta", 0.8857, 0.3176, 0.0574], ["O", 0.2949, 0.1727, 0.1319], ["O", 0.7776, 0.8486, 0.3167], ["O", 0.3925, 0.6752, 0.8566], ["O", 0.1059, 0.3373, 0.3107], ["Ta", 0.4265, 0.6848, 0.704], ["O", 0.4476, 0.8368, 0.4332], ["Ta", 0.7482, 0.1325, 0.7163], ["Ta", 0.1557, 0.6817, 0.52], ["O", 0.6727, 0.3651, 0.3738], ["Sc", 0.3186, 0.2022, 0.4956], ["O", 0.2952, 0.6623, 0.6032], ["O", 0.0113, 0.2467, 0.5446], ["O", 0.0509, 0.8008, 0.5473], ["O", 0.8797, 0.9077, 0.0658], ["Ta", 0.6164, 0.4152, 0.6591], ["O", 0.6164, 0.5817, 0.9888], ["O", 0.4233, 0.0712, 0.5382], ["O", 0.4886, 0.3172, 0.607], ["Ta", 0.7183, 0.2245, 0.2999], ["O", 0.9357, 0.5489, 0.8629]]}, "structure_after_r2scan": {"lattice_angstrom": [[11.332, -0.049, -0.158], [-0.049, 11.486, -0.012], [-0.158, -0.012, 11.551]], "sites_fractional": [["O", 0.6764, 0.5088, 0.7833], ["O", 0.7294, 0.2937, 0.6742], ["O", 0.4687, 0.7103, 0.2376], ["O", 0.6847, 0.5542, 0.2227], ["Ta", 0.0625, 0.2179, 0.69], ["O", 0.403, 0.3006, 0.8179], ["O", 0.1576, 0.6046, 0.9334], ["O", 0.0898, 0.0532, 0.9669], ["O", 0.22, 0.7655, 0.1279], ["Ta", 0.1808, 0.9891, 0.8511], ["Sc", 0.9977, 0.5337, 0.284], ["Ta", 0.2792, 0.7115, 0.9833], ["O", 0.6704, 0.5088, 0.5474], ["O", 0.5455, 0.0395, 0.9906], ["Ta", 0.4256, 0.2799, 0.1819], ["O", 0.5825, 0.7425, 0.6805], ["O", 0.9205, 0.4273, 0.1697], ["Ta", 0.9208, 0.0086, 0.939], ["O", 0.1834, 0.141, 0.4371], ["O", 0.6112, 0.9744, 0.6856], ["O", 0.0538, 0.3008, 0.0359], ["O", 0.1288, 0.0618, 0.7141], ["O", 0.0616, 0.6305, 0.6828], ["O", 0.2461, 0.4894, 0.7573], ["Ta", 0.5831, 0.818, 0.3294], ["O", 0.0031, 0.9068, 0.8237], ["Ta", 0.7137, 0.5284, 0.385], ["Ta", 0.0861, 0.5245, 0.804], ["O", 0.4832, 0.2555, 0.0275], ["O", 0.7316, 0.0718, 0.3535], ["O", 0.9557, 0.0218, 0.4256], ["O", 0.2339, 0.2501, 0.6623], ["O", 0.1733, 0.5598, 0.2399], ["O", 0.8762, 0.154, 0.9873], ["Ta", 0.291, 0.6784, 0.2535], ["Ta", 0.4881, 0.9281, 0.5637], ["O", 0.8079, 0.7205, 0.7921], ["Sc", 0.9564, 0.7909, 0.6941], ["Ta", 0.1526, 0.2554, 0.159], ["Ta", 0.8325, 0.7787, 0.1573], ["O", 0.0539, 0.3602, 0.7722], ["O", 0.8712, 0.5412, 0.4022], ["Ta", 0.0268, 0.167, 0.3854], ["O", 0.5468, 0.9381, 0.2151], ["O", 0.7923, 0.4138, 0.9616], ["Ta", 0.544, 0.5824, 0.13], ["Ta", 0.2537, 0.4319, 0.3572], ["Ta", 0.7741, 0.5748, 0.9041], ["Ta", 0.4706, 0.165, 0.8965], ["O", 0.3619, 0.2939, 0.3488], ["O", 0.2197, 0.8337, 0.877], ["O", 0.6326, 0.8325, 0.9114], ["O", 0.6565, 0.7676, 0.1451], ["O", 0.6342, 0.9121, 0.4697], ["O", 0.7844, 0.9891, 0.829], ["O", 0.388, 0.8516, 0.6677], ["O", 0.3664, 0.5503, 0.347], ["O", 0.371, 0.6047, 0.0791], ["O", 0.8183, 0.867, 0.6111], ["O", 0.6422, 0.6791, 0.4], ["O", 0.7552, 0.25, 0.1461], ["O", 0.3288, 0.0693, 0.8691], ["Ta", 0.8036, 0.957, 0.457], ["Ta", 0.6935, 0.8432, 0.7641], ["O", 0.0565, 0.1364, 0.2235], ["Ta", 0.5521, 0.8938, 0.0547], ["O", 0.6069, 0.1679, 0.8096], ["O", 0.8277, 0.6755, 0.0298], ["O", 0.7713, 0.0865, 0.5685], ["O", 0.4649, 0.5188, 0.6815], ["O", 0.1123, 0.5397, 0.4416], ["O", 0.5006, 0.4306, 0.1679], ["O", 0.2733, 0.3806, 0.1808], ["O", 0.8799, 0.2471, 0.35], ["O", 0.2835, 0.3974, 0.5185], ["O", 0.914, 0.1554, 0.7578], ["O", 0.2186, 0.7465, 0.3816], ["O", 0.9477, 0.697, 0.232], ["O", 0.5471, 0.199, 0.2565], ["O", 0.4094, 0.8343, 0.0212], ["Ta", 0.3427, 0.381, 0.6866], ["Ta", 0.8775, 0.3183, 0.0592], ["O", 0.2924, 0.172, 0.1317], ["O", 0.7802, 0.8518, 0.3176], ["O", 0.3906, 0.6772, 0.854], ["O", 0.1067, 0.3342, 0.3107], ["Ta", 0.4241, 0.6842, 0.7029], ["O", 0.4458, 0.835, 0.4268], ["Ta", 0.7482, 0.132, 0.7169], ["Ta", 0.1489, 0.6806, 0.5173], ["O", 0.6722, 0.3649, 0.375], ["Sc", 0.3299, 0.2076, 0.4969], ["O", 0.2902, 0.661, 0.6008], ["O", 0.0084, 0.2441, 0.5446], ["O", 0.0445, 0.7993, 0.5457], ["O", 0.8828, 0.9112, 0.0667], ["Ta", 0.6173, 0.4152, 0.6592], ["O", 0.617, 0.5811, 0.9902], ["O", 0.4271, 0.0689, 0.5343], ["O", 0.4855, 0.316, 0.6066], ["Ta", 0.7173, 0.2252, 0.3012], ["O", 0.9333, 0.5438, 0.8611]]}, "run_times": ["r²SCAN and HSE06 on the channel's crystal in our DFT code (4 atoms): 11 s on 16 vCPUs (Intel Xeon).", "melt, quench and vibrations of the glass with PET-MAD, 6 runs (102 atoms): 1,667 to 2,326 s each on 4 vCPUs (AMD EPYC).", "r²SCAN relaxation of the glass in our DFT code, 6 runs (102 atoms): 134 to 610 s each on 16 vCPUs (AMD EPYC, Intel Xeon).", "levels of the glass in our DFT code, once with HSE06 and twice with dielectric-dependent PBE0, 6 runs (102 atoms): 219 to 523 s each on 16 vCPUs (AMD EPYC, Intel Xeon).", "melt and quench of the insulator on the channel with PET-MAD, 10 runs (279 atoms): 696 to 2,383 s each on 16 vCPUs (AMD EPYC, Intel Xeon).", "r²SCAN relaxation of the stack in our DFT code, 10 runs (369 atoms): 390 to 768 s each on 16 vCPUs (AMD EPYC, Intel Xeon)."]}